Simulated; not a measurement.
{"formula": "TlDySe2", "space_group": "R-3m", "property": "effective masses", "method": {"name": "r²SCAN+rVV10 without spin–orbit coupling or phonons, as the bare bands' conductivity masses, averaged over each edge's carriers at 300 K", "program": "Our DFT code and BoltzTraP2 26.3.1", "known_error": "We have no test with 4f electrons in the core, and in our tests against HSE06 with spin–orbit coupling, r²SCAN's mean masses were 8% off for the electrons of 12 semiconductors and 13% off for the holes of nine, which were mostly too light."}, "notes": ["A carrier's mass is the harmonic mean over directions.", "The distance to the next band is the least at one k-point, among the states within 0.1 eV of the edge.", "Spin–orbit coupling on its heavy atoms can change the masses markedly.", "Real 4f levels, which are left out, can lie within the gap, and then take the place of a band edge.", "Coordinates of k are in the reciprocal axes of the conventional cell.", "The remaining notes are on the crystal's structure and ground state.", "Dy is calculated as trivalent, with its 4f electrons held in the core, so their moment and levels are left out. Its PAW file is pslibrary's, regenerated with an added f projector that was set by agreement with VASP.", "The gap in r²SCAN+rVV10 is typically 20 to 30% too narrow, by our tests.", "The ground state's values with spin–orbit coupling are our DFT code's without it, plus the changes that VASP finds in r²SCAN, since our DFT code can't add it with our PAW files that hold 4f electrons in the core."], "structure": {"cell": {"a": 4.127, "c": 23.085}, "sites": [["Tl", "3a", 0, 0, 0], ["Dy", "3b", 0, 0, 0.5], ["Se", "6c", 0, 0, 0.2353]], "relaxed_in": "r²SCAN+rVV10", "starting_structure": "a calculated one from the Materials Project"}, "values": {"electron_mass_mₑ": 0.71, "electron_masses_by_direction_mₑ": {"in the ab plane": 0.52, "along c": 2.9}, "electron_density_of_states_mass_mₑ": 3.2, "effective_density_of_conduction_states_at_300_K_per_cm3": 1.4e+20, "conduction_bottom_at": "near k = (0, 0.43, 1.08)", "distance_to_the_next_conduction_band_eV": 0.01, "hole_mass_mₑ": 0.28, "hole_masses_by_direction_mₑ": {"in the ab plane": 0.44, "along c": 0.16}, "hole_density_of_states_mass_mₑ": 0.3, "effective_density_of_valence_states_at_300_K_per_cm3": 4.2e+18, "valence_top_at": "zone-boundary point k = (0, 0, 1.5)", "distance_to_the_next_valence_band_eV": 1.01}, "ground_state": {"method": "r²SCAN+rVV10", "program": "our DFT code", "energy_above_hull_meV_per_atom": 0, "magnetic_order_without_4f_moments": "none"}, "run_times": {"this_property": ["Our DFT code, r²SCAN+rVV10 single point with band energies, 7 runs (4 atoms, 100 k-points): from 5 s (bands at 1 k-point) to 13 s (bands at 259 k-points) on 4 vCPUs (AMD EPYC), summing to 69 s.", "BoltzTraP2, band interpolation and Boltzmann transport (4 atoms, 3 bands, 676 irreducible k-points): 60 s on 4 vCPUs (AMD EPYC).", "Together these used 8.6 vCPU-minutes."]}}